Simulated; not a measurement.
{"conductor": "Al (fcc)", "boundary": "Σ11 (113)[1-10] symmetric tilt boundary", "disorientation_deg": 50.5, "guest": "Cu", "series": ["The resistance that guests add to the Σ11 (113)[1-10] symmetric tilt boundary of Al (fcc)", "The resistance that Cu adds to conductors' grain boundaries"], "method": "Landauer transmission at zero bias between two semi-infinite perfect crystals, from plane-wave PAW DFT in our DFT code, in r²SCAN, PBEsol and LAK (the meta-GGA of Lebeda, Aschebrock and Kümmel), all on one structure. The junction's potential comes from a slab of 39 atoms, with about 15 Å or more of each crystal, k-points that span 38 Å or more, a Gaussian smearing of 0.1 eV and no search for lower electronic states. Each crystal's potential comes from a bulk run of its own. The plane waves fade out smoothly around 450 eV in r²SCAN, 360 eV in PBEsol and 570 eV in LAK. The conductance per area, G, is averaged over the electrons' energies at 300 K, with the atoms at rest, and is summed over 1,887 inequivalent k-points in r²SCAN, which the program refined. With G₁ and G₂ the perfect crystals' ballistic conductances, the specific resistance is 1/G − (1/G₁ + 1/G₂)/2, a formula that takes the arriving electrons' directions to be randomised. 1 fΩ m² is 10⁻¹⁵ Ω m². Those sizes and methods are of the cell with 7.56 guests per nm². The clean boundary has the same cutoffs, in its own repeat.", "structure_found_by": "The clean boundary is flat, ordered and at 0 K. 2,033 trials on interatomic potentials, ranked by the learned potential PET-MAD, proposed its forms. r²SCAN relaxed the best in a periodic bicrystal, whose boundaries are about 13 Å apart, and this is the lowest that ended soundly, or the simplest that ties with it. It was then set between two perfect crystals at r²SCAN's lattice, which were held at the offset of that bicrystal's grains, and r²SCAN relaxed the 18 Å between them again, in a slab with about 7 Å or more of each. At 1.08 guests per nm², a learned potential proposed the guest's sites, r²SCAN relaxed 6 of them, and the lowest sound one was taken. Each denser cell starts from that site in a smaller repeat, with no new search, so it needn't be the lowest form at its coverage, and whether it would form wasn't calculated. Every cell was relaxed as a bicrystal with guests at one of its two boundaries, whose grains could part and slide, and then between perfect crystals as the clean one was. The guests are an ordered array, and not a random one. The dilute guest had no moment over 0.1 μB, so no cell has spin.", "tests": "On 15 ordered grain boundaries in 11 conductors, 25 Å of each crystal in the slab changed the resistance by at most 0.5%. Relaxing a region about 10 Å thicker around each of those boundaries changed its resistance by at most 2%. As a second code, SIESTA with TBtrans repeated 200 of our smaller ordered boundaries in PBEsol, on the same structures and by the same formula. Of those, 95 had a guest, and 183 were drawn at random. It gave no result on 2 more. Our DFT code's whole resistance differed from SIESTA's by a median 1.3%, and by at most 20%. In seven null tests, in which the guest was the host's own atom in a shaken supercell, the resistance came within 1.5% of the clean boundary's, and our margin for a real change is twice that. Without the refined run, what the guests add in the main method moved by a median 0.2% of the clean boundary's resistance, and by at most 3%, in 51 cells of 19 cases. A null test at copper's coherent twin was then 3.6% off, so without that run the margin is 7% at a boundary that reflects under a tenth.", "lab_check": "We found no usable measurement of what a known amount of an impurity adds to a boundary's resistance. On elemental metals' clean boundaries this method missed its lab check, as in earlier studies, since real polycrystals resisted up to several times as much.", "the_dilute_site": {"about": "In r²SCAN, PBEsol and RPBE, on r²SCAN's structures, scaled to each method's lattice, at a fixed length and at 0 K. A negative energy favours the boundary over the guest's lowest site in the bulk. In 20 tests, twice the area moved such an energy by about 0.04 eV on average (3 to 6% of the mean size), and by 0.2 eV at most. The lab check above isn't of these energies.", "sort": "in place of Al", "distance_from_the_boundary's_plane_A": 1.45, "segregation_energy_eV": {"r²SCAN": -0.05, "PBEsol": -0.06, "RPBE": -0.05}}, "by_coverage": [{"guests_per_nm2": 1.08, "guests'_spacing_along_their_rows_and_between_those_A": [9.4, 9.9], "doubts": ["Some of these results are doubtful; see the notes after them."], "results": {"r²SCAN": {"specific_resistance_fOhm_m2": 0.366, "conductance_per_fOhm_m2": 0.9406, "perfect_crystal's_ballistic_conductance_per_fOhm_m2": 1.43, "percent_of_channels_reflected": 34.4, "program's_estimate_of_the_k_sum's_error_in_the_conductance_percent": 0.8}, "PBEsol": {"specific_resistance_fOhm_m2": 0.309, "conductance_per_fOhm_m2": 1.032, "perfect_crystal's_ballistic_conductance_per_fOhm_m2": 1.52, "percent_of_channels_reflected": 31.9, "program's_estimate_of_the_k_sum's_error_in_the_conductance_percent": 0.7}, "LAK": {"specific_resistance_fOhm_m2": 0.38, "conductance_per_fOhm_m2": 0.9175, "perfect_crystal's_ballistic_conductance_per_fOhm_m2": 1.41, "percent_of_channels_reflected": 34.9, "program's_estimate_of_the_k_sum's_error_in_the_conductance_percent": 0.7}}, "clean_boundary's_specific_resistance_fOhm_m2": {"r²SCAN": 0.347, "PBEsol": 0.29, "LAK": 0.361}, "added_resistance_fOhm_m2": {"r²SCAN": 0.02, "PBEsol": 0.019, "LAK": 0.019}, "added_as_percent_of_the_clean": {"r²SCAN": 6, "PBEsol": 7, "LAK": 5}, "agreement": "All 3 methods with a value have it raise the resistance, by 5% to 7%.", "in_r²SCAN": {"guest's_neighbours_within_1.25_times_its_shortest_bonds_A": {"Al": [2.62, 2.66, 2.66, 2.7, 2.71, 2.71, 2.74, 2.74, 2.88, 2.93, 2.94]}, "widening_over_the_clean_boundary_A": -0.02, "grains'_slide_from_the_start_A": 0.01, "largest_change_in_a_distance_under_3.5_A_from_the_start_A": 0.01, "guest's_Bader_charge_e": "left out, as the program doubted its basins"}, "notes_on_the_results": {"doubts": ["In r²SCAN and PBEsol and LAK this cell or the clean one lacks the second, refined self-consistent run, so their difference is less sure."]}}, {"guests_per_nm2": 2.52, "guests'_spacing_along_their_rows_and_between_those_A": [6.3, 6.3], "doubts": ["Some of these results are doubtful; see the notes after them."], "results": {"r²SCAN": {"specific_resistance_fOhm_m2": 0.394, "conductance_per_fOhm_m2": 0.9176, "perfect_crystal's_ballistic_conductance_per_fOhm_m2": 1.44, "percent_of_channels_reflected": 36.2, "program's_estimate_of_the_k_sum's_error_in_the_conductance_percent": 0.7}, "PBEsol": {"specific_resistance_fOhm_m2": 0.338, "conductance_per_fOhm_m2": 1.003, "perfect_crystal's_ballistic_conductance_per_fOhm_m2": 1.52, "percent_of_channels_reflected": 33.9, "program's_estimate_of_the_k_sum's_error_in_the_conductance_percent": 0.7}, "LAK": {"specific_resistance_fOhm_m2": 0.408, "conductance_per_fOhm_m2": 0.8955, "perfect_crystal's_ballistic_conductance_per_fOhm_m2": 1.41, "percent_of_channels_reflected": 36.5, "program's_estimate_of_the_k_sum's_error_in_the_conductance_percent": 0.7}}, "clean_boundary's_specific_resistance_fOhm_m2": {"r²SCAN": 0.347, "PBEsol": 0.29, "LAK": 0.361}, "added_resistance_fOhm_m2": {"r²SCAN": 0.048, "PBEsol": 0.048, "LAK": 0.047}, "added_as_percent_of_the_clean": {"r²SCAN": 14, "PBEsol": 16, "LAK": 13}, "agreement": "All 3 methods with a value have it raise the resistance, by 13% to 16%.", "in_r²SCAN": {"guest's_neighbours_within_1.25_times_its_shortest_bonds_A": {"Al": [2.62, 2.65, 2.65, 2.7, 2.72, 2.72, 2.77, 2.77, 2.9, 2.9, 2.91]}, "widening_over_the_clean_boundary_A": -0.04, "grains'_slide_from_the_start_A": 0.01, "largest_change_in_a_distance_under_3.5_A_from_the_start_A": 0.12, "guest's_Bader_charge_e": "left out, as the program doubted its basins"}, "notes_on_the_results": {"doubts": ["In r²SCAN and PBEsol and LAK this cell or the clean one lacks the second, refined self-consistent run, so their difference is less sure."]}}, {"guests_per_nm2": 7.56, "guests'_spacing_along_their_rows_and_between_those_A": [2.8, 4.7], "doubts": ["Some of these results are doubtful; see the notes after them."], "results": {"r²SCAN": {"specific_resistance_fOhm_m2": 0.484, "conductance_per_fOhm_m2": 0.8479, "perfect_crystal's_ballistic_conductance_per_fOhm_m2": 1.44, "percent_of_channels_reflected": 41.0, "program's_estimate_of_the_k_sum's_error_in_the_conductance_percent": 0.7}, "PBEsol": {"specific_resistance_fOhm_m2": 0.435, "conductance_per_fOhm_m2": 0.9128, "perfect_crystal's_ballistic_conductance_per_fOhm_m2": 1.52, "percent_of_channels_reflected": 39.8, "program's_estimate_of_the_k_sum's_error_in_the_conductance_percent": 0.6}, "LAK": {"specific_resistance_fOhm_m2": 0.501, "conductance_per_fOhm_m2": 0.8253, "perfect_crystal's_ballistic_conductance_per_fOhm_m2": 1.41, "percent_of_channels_reflected": 41.4, "program's_estimate_of_the_k_sum's_error_in_the_conductance_percent": 0.7}}, "clean_boundary's_specific_resistance_fOhm_m2": {"r²SCAN": 0.347, "PBEsol": 0.29, "LAK": 0.361}, "added_resistance_fOhm_m2": {"r²SCAN": 0.137, "PBEsol": 0.146, "LAK": 0.141}, "added_as_percent_of_the_clean": {"r²SCAN": 40, "PBEsol": 50, "LAK": 39}, "agreement": "All 3 methods with a value have it raise the resistance, by 39% to 50%.", "in_r²SCAN": {"guest's_neighbours_within_1.25_times_its_shortest_bonds_A": {"Al": [2.57, 2.57, 2.58, 2.58, 2.59, 2.6, 2.6, 2.8], "Cu": [2.82, 2.82]}, "widening_over_the_clean_boundary_A": -0.32, "grains'_slide_from_the_start_A": 0.58, "largest_change_in_a_distance_under_3.5_A_from_the_start_A": 0.43, "guest's_Bader_charge_e": "left out, as the program doubted its basins"}, "notes_on_the_results": {"doubts": ["From its start at the searched site the grains slid by 0.6 Å, and neighbours' distances changed by up to 0.4 Å. So the boundary has changed its form, and the added resistance includes that.", "In r²SCAN and PBEsol and LAK this cell or the clean one lacks the second, refined self-consistent run, so their difference is less sure."]}}], "the_boundary": {"about": "In r²SCAN, for the clean boundary in the periodic bicrystal. A bond joins atoms within 3.41 Å. An atom is disturbed if its neighbours lie, as a root mean square, over a tenth of the shortest bond from their places in either grain. So small an energy is sensitive to the k-points. ", "lattice_constants_A": [3.995, 3.995, 3.995], "energy_J_m2": 0.238, "excess_volume_A3_per_A2": 0.19, "repeat's_area_A2": 13.2, "the_boundary's_plane_is": "a mirror", "disturbed_atoms_per_nm2": 22.7, "net_bonds_missing_per_nm2": 7.6, "shortest_distances_A": {"bicrystal": {"Al–Al": 2.67}, "bulk": {"Al–Al": 2.82}}}, "structure_at_7.56_guests_per_nm2": {"guest's_place_among_the_atoms_between_counted_from_0": 6, "repeat_in_the_plane_A": [[2.8246, 0.0, 0.0], [1.4123, 4.6841, 0.0]], "lower_crystal": {"fills_the_heights_below_A": 4.325, "vectors_A": [[-2.8246, 0.0, 0.0], [1.4123, -4.6841, 0.0], [1.4123, -2.1292, 1.2044]], "atoms_A": [["Al", 3.534, 3.687, 7.336]]}, "atoms_between_A": [["Al", 2.122, 3.286, 4.927], ["Al", 0.709, 1.188, 6.126], ["Al", 3.534, 3.752, 7.329], ["Al", 2.122, 1.628, 8.56], ["Al", 2.121, 4.153, 9.753], ["Al", 0.709, 2.005, 10.995], ["Cu", 3.534, 4.674, 11.844], ["Al", 2.121, 3.0, 13.195], ["Al", 2.121, 0.464, 14.389], ["Al", 3.533, 2.573, 15.599], ["Al", 0.709, 0.014, 16.803], ["Al", 2.121, 2.144, 18.013], ["Al", 3.533, 4.273, 19.232], ["Al", 0.709, 1.723, 20.448], ["Al", 2.121, 3.845, 21.637]], "upper_crystal": {"fills_the_heights_above_A": 22.26, "vectors_A": [[2.8246, 0.0, 0.0], [-1.4123, 4.6841, 0.0], [-1.4123, 2.1292, 1.2044]], "atoms_A": [["Al", 3.533, 4.267, 19.249]]}}, "run_times": ["r²SCAN relaxation between two leads, in our DFT code, 2 runs (27 atoms): 7 to 32 s each on 16 vCPUs (AMD EPYC, AMD EPYC 9755).", "r²SCAN relaxation of a bicrystal and its third vector, in our DFT code, 2 runs (154 atoms): 10 to 11 s each on one H100.", "r²SCAN relaxation between two leads, in our DFT code, 2 runs (81 to 189 atoms): 52 to 145 s each on 32 vCPUs (AMD EPYC 9755).", "r²SCAN transmission in our DFT code, 2 runs (117 to 273 atoms): 1,076 to 6,948 s each on 32 vCPUs (AMD EPYC 9755, Intel Xeon).", "PBEsol transmission in our DFT code, 2 runs (117 to 273 atoms): 961 to 3,466 s each on 32 vCPUs (AMD EPYC).", "LAK transmission in our DFT code, 2 runs (117 to 273 atoms): 1,417 to 26,474 s each on 32 vCPUs (AMD EPYC, AMD EPYC 9755).", "r²SCAN transmission in our DFT code, 2 runs (39 atoms): 246 to 519 s each on 16 vCPUs (AMD EPYC 9755).", "PBEsol transmission in our DFT code, 2 runs (39 atoms): 206 to 439 s each on 16 vCPUs (AMD EPYC 9755).", "LAK transmission in our DFT code, 2 runs (39 atoms): 260 to 636 s each on 16 vCPUs (AMD EPYC 9755, Intel Xeon 6975P-C).", "r²SCAN relaxation of a bicrystal and its third vector, in our DFT code, 4 runs (22 to 66 atoms): 7 to 61 s each on 16 vCPUs (AMD EPYC 9755)."]}